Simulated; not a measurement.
{"formula": "LaCuIn6", "space_group": "P4/mmm", "property": "optical response and colour of a metal", "method": {"name": "r²SCAN", "program": "dft", "known_error": "In our tests on 21 metals, its reflectance near 633 nm missed the measured one by 4 percentage points in the median, but by 19 to 28 in copper, TiN and AuAl₂, and in an earlier test by 38 in VN."}, "notes": ["The spectrum is that of independent particles, without local fields or spin–orbit coupling. The free electrons' damping isn't calculated, but taken as 0.1 eV. The transitions between bands are smeared by 0.1 eV, and their lifetimes, which would smooth peaks and dips, are left out.", "A reflectance is a flat surface's at normal incidence, and the colour is that of its mirror reflection in daylight. They and ε are means over polarisations. The film is free-standing and has that mean ε, and the sunlight is AM1.5G. The sphere is far smaller than the wavelength, and a value for a range is a mean over photon energy. The dip is the lowest clear local minimum from 390 to 750 nm, and its place is only rough.", "r²SCAN misplaces the f levels of La, so the transitions from or to them are unreliable.", "The lowest plasmon is taken as the first energy at which ε₁ rises through zero with an ε₂ under 2, or under 5 if that zero is sharp. The strongest peak of energy loss can lie far higher. Over 8 eV ε₁ often grazes zero, so the plasmon can be many eV wide, and another zero could have counted. Its energy hasn't been tested against measurement."], "structure": {"cell": {"a": 4.799, "c": 8.729}, "sites": [["La", "1a", 0, 0, 0], ["Cu", "1b", 0, 0, 0.5], ["In", "2h", 0.5, 0.5, 0.1537], ["In", "4i", 0, 0.5, 0.3348]], "relaxed_in": "r²SCAN", "starting_structure": "a calculated one from the Alexandria database"}, "values": {"unscreened_plasma_energy_of_free_electrons_eV": 4.24, "least_unscreened_plasma_energy_over_polarisations_eV": 3.41, "polarisation_of_plasmon_and_onset": "across c", "lowest_plasmon_eV": 11.62, "interband_onset_eV": null, "reflectance_percent": {"450 nm": 68, "550 nm": 64, "633 nm": 64, "650 nm": 63}, "permittivity_at_633_nm": {"ε1": -5.7, "ε2": 29}, "dip_in_reflectance": {"wavelength_nm": 670, "reflectance_percent": 62}, "interband_ε2": {"0.5 eV": 83, "0.75 eV": 55, "1 eV": 42, "1.25 eV": 33, "1.5 eV": 32, "2 eV": 29, "3 eV": 16, "5 eV": 4.3}, "plasmonic_quality_−ε1/ε2_at_633_nm": 0.19, "colour_CIELAB": {"L*": 84, "a*": 1, "b*": -3, "C*": 3}, "sunlight_absorbed_by_an_opaque_piece_percent": 33, "daylight_through_a_10_nm_film_percent": 15, "width_of_hyperbolic_range_eV": 0.0, "absorption_of_a_small_sphere_in_water_um2_per_um3": {"400 to 700 nm": 10, "700 to 1350 nm": 4.0}, "mean_interband_ε2_from_800_to_2500_nm": 45}, "ground_state": {"method": "r²SCAN", "program": "dft", "energy_above_hull_meV_per_atom": 65, "magnetic_order": "none"}, "notes_on_the_results": {"notes": ["The free electrons' plasma energy is 4.24 eV (4.6 across c and 3.4 along c). The plasmon is given for light polarised across c, where the crystal conducts best. With the transitions between bands, the lowest plasmon lies at 11.62 eV, where that polarisation's ε₁ rises through zero and ε₂, with the free electrons' part, is 0.27.", "For light polarised across c, the ε₂ of the transitions between bands is already over 1 at 0.3 eV, the lowest energy that is looked at, so no onset is given. A clear window, in which it stays under 1 just above the plasmon, is looked for only where the plasmon lies under 5 eV.", "At 633 nm, by axis, ε is −8.7 + 29i across c and 0.44 + 31i along c. Depending on the polarisation, it reflects 65% across c and 60% along c, a contrast of 5 points.", "The absorption of a small sphere of it in water has no strong, clear peak between 0.5 and 5 eV, but rises to 100 μm² per μm³ by 5 eV. The sphere's plasmon needs ε₁ near −3.5 and a small ε₂.", "From 0.53 eV to 2.03 eV, ε₁ is negative for one polarisation and positive for another. But to count as hyperbolic it has to be larger in size than ε₂ in both, and no such range is 0.05 eV wide. Within that stretch it comes nearest at 1.28 eV, where ε is −13 + 32i across c and 8.2 + 37i along c."]}, "run_times": {"this_property": ["r²SCAN single point with independent-particle optics (8 atoms, 294 k-points, 147-point k-mesh for the optics, 123 bands, k·p interpolation between the k-points): 85 s on 4 vCPUs (Intel Xeon)."]}}